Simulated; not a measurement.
{"formula": "LaPt2Au3", "space_group": "P6/mmm", "property": "electric field gradients and quadrupole couplings", "method": {"name": "r²SCAN", "program": "dft", "known_error": "These runs use's own PAW data, which differ from the ground state's."}, "notes": ["The gradients are for atoms at rest. Vzz is the tensor's principal value of largest size. A coupling is the size of eQVzz/h, for the isotope's tabulated quadrupole moment Q (Stone, IAEA, INDC(NDS)-0833, 2021).", "Spin–orbit coupling is left out, which can move the gradients at and beside Pt and Au. In our tests it moved some heavy elements' by next to nothing, and Bi's in Bi₂Se₃ by over half.", "We haven't compared a gradient at Pt with measurement, so the known error doesn't cover it."], "caution": "Some of these results are doubtful; see the notes after them.", "structure": {"cell": {"a": 5.5, "c": 4.578}, "sites": [["La", "1a", 0, 0, 0], ["Pt", "2c", "1/3", "2/3", 0], ["Au", "3g", 0.5, 0, 0.5]], "relaxed_in": "r²SCAN", "starting_structure": "a calculated one from the Alexandria database"}, "values": {"sites": {"La": {"Vzz_1e21_V_per_m2": 17.0, "asymmetry": 0.0, "isotope": "139La", "quadrupole_coupling_size_MHz": 84.6, "highest_NQR_line_MHz": 18.1}, "Pt": {"Vzz_1e21_V_per_m2": -16.7, "asymmetry": 0.0}, "Au": {"Vzz_1e21_V_per_m2": 25.4, "asymmetry": 0.66, "Vzz_axis": "at right angles to c", "isotope": "197Au", "quadrupole_coupling_size_MHz": 336, "highest_NQR_line_MHz": 180}}}, "ground_state": {"method": "r²SCAN", "program": "dft", "energy_above_hull_meV_per_atom": 72, "magnetic_order": "none"}, "notes_on_the_results": {"notes": ["By Löwdin's projections in the DFT code, Au's d orbitals hold 9.66 electrons, and dxy + dx²−y² − (dxz + dyz)/2 − dz² is −0.04, with z along the axis of Vzz. These counts move charge from anions to cations, so they compare only between sites with like neighbours, and to about 0.03 electron. A positive imbalance makes Vzz more positive, but uneven p orbitals, which aren't counted, often outweigh it.", "The gradient at Pt is what is left of large parts that cancel.", "The gradient at Au is less sure than the known error says. Those of linear gold(I) were 11 to 38% too small, and those of square-planar gold(III) up to 1.9 mm/s off, most of all where the measured one is near zero.", "At La and Pt, a coarser mesh of k-points may change the gradient by up to a quarter, or by 0.04 × 10²¹ V/m² where it is small.", "The remaining notes are on the crystal's structure and ground state.", "The crystal lies 72 meV per atom above another structure of this formula, one built by analogy with a form of CePt₂Au₃, in space group Imm2."]}, "run_times": {"this_property": ["r²SCAN single point with electric field gradients (6 atoms, 4,050 k-points): 57 s on 4 vCPUs (Intel Xeon).", "r²SCAN single point with electric field gradients on a coarser k-mesh as a check (6 atoms, 2,016 k-points): 35 s on 4 vCPUs (Intel Xeon).", "r²SCAN single point (6 atoms, 891 k-points): 28 s on 4 vCPUs (Intel Xeon).", "Together these used 8.0 vCPU-minutes."]}}